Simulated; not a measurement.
{"material": "amorphous SiO₂/largely crystalline HfO₂ with an oxide layer of 75% Sc and 25% Ga", "family": "dipole layers between amorphous silica and largely crystalline hafnia", "design": {"dopant": "Ga", "codopant": "Sc", "share": 75}, "added_cations_1e14_per_cm2": {"Ga": 1.81, "Sc": 5.44}, "method": "Learned potentials made this structure. NEP89 quenched the two films, and PET-MAD relaxed them, and then, with every mass set to 25 u, melted the middle of the stack at 5000 K, held it at 3200 K for 4.5 ps, cooled it to 1400 K in 9 ps and then to 100 K, and relaxed it. r²SCAN at 500 eV (PAW, Γ point, dipole correction) then relaxed it for up to 12 steps, towards 0.12 eV/Å. Atoms tagged 0 stayed where the potentials put them, and those tagged 2 moved as one body. The undoped stacks' and crystalline oxides' values were calculated beforehand in the DFT code, with the same PAW files. A threshold shift is the vacuum step of a blank, which is the same stack with a layer of HfO₂, less this stack's.", "check_against_measurements": "This method missed its check: for six elements, differences between mean shifts were 0.32 V off, where 0.25 was allowed and predicting no change gives 0.44. That supports a large change's direction, and not its size. The other quantities are unchecked. No measured shift was compared for Ga. Measured with Sc alone, in other stacks: −0.05 V for a whole film of its oxide, with fixed charge taken out (Adachi et al., ECS Transactions 11(4), 157, 2007).", "limits": "There is no silicon channel, gate metal or fixed charge, and the layer was put at the interface by hand. The potentials have no explicit long-range electrostatics. PET-MAD's energies favour large dipoles more than r²SCAN's do, so it probably exaggerates differences between layers. The slab's free faces can set its gap. The melt's height is fixed by an assumed volume for each oxide, which the added thickness mostly repeats.", "note": "This is one small glass. Its step scatters from glass to glass by 0.6 to 1.2 V, depending on the layer, so only the mean of many is a prediction. A state's shares are as the DFT code divides it among the atoms, and another division would give other shares.", "zero_of_the_shifts": "The blank only adds HfO₂ to HfO₂, which should shift nothing, yet its vacuum step lies 0.26 ± 0.05 V from that of the stack with no layer, for an unknown cause. So the zero of these shifts is unsure by about that much, and those from the blank were mostly more negative than the measured ones. This layer's mean shift is negative from the blank and positive from the stack with no layer, so the calculation doesn't show which way it moves a threshold.", "threshold_shift_of_all_cells_V": {"mean": -0.206, "standard_error": 0.065, "cells": 125, "mean_from_the_stack_with_no_layer": 0.062}, "r2SCAN": {"vacuum_step_hafnia_less_silica_eV": -1.174, "slab_gap_eV": 4.196, "highest_filled_state_shares": {"O": 0.95, "Si": 0.03, "Hf": 0.01, "Sc": 0.01, "Ga": 0.0}, "lowest_empty_state_shares": {"O": 0.39, "Si": 0.0, "Hf": 0.59, "Sc": 0.01, "Ga": 0.0}, "threshold_shift_V": -0.093, "largest_force_left_eV_per_angstrom": 0.112, "dopants": {"Ga": {"effective_coordination_number": 4.47, "oxygen_bond_angstrom": 1.904, "share_of_its_oxygens_on_Si": 0.33, "share_of_its_oxygens_on_Hf": 0.67}, "Sc": {"effective_coordination_number": 5.27, "oxygen_bond_angstrom": 2.106, "share_of_its_oxygens_on_Si": 0.28, "share_of_its_oxygens_on_Hf": 0.72}}, "Si_O_Si_bridges": 42, "oxygens_on_one_Si": 12, "O_O_bonds": 0}, "structure_from_the_learned_potentials": {"cell_angstrom": [10.5, 10.5, 29.0], "elements": "O O Si O O O O O O Si Si O Si Si Si O O O Si O O O Si O O O Si Si O O Si O O O Si O Si O O Si O O O O O Si O Si O Si Si O O Si Si Si O O O O O Si O O O O Si Si O O O O Hf O O Hf Hf O O Hf O O O Hf O O O O O O O O O Hf O O O Hf Hf O O Hf O Hf O O Hf O Hf O Hf O O O Hf O Hf Hf O O O O O Hf Hf O Hf Hf Hf Hf O O O O O O Hf O O O O Hf O O O Sc Sc Sc Sc O O O O O Sc Ga O Sc O O O O O Ga", "tags": "01111011100000101111101111100001011011100010001001100011011011101101010121122121111122211211222211222111122221212111122222112112111111221122222211111111111111111111", "positions_angstrom": [[4.499, 5.243, 8.262], [1.712, 2.579, 10.181], [5.02, 3.716, 12.09], [7.77, 8.92, 14.498], [6.396, 4.556, 12.142], [5.368, 9.921, 8.091], [4.095, 4.008, 13.361], [9.436, 0.457, 10.298], [0.149, 6.267, 10.248], [0.792, 3.009, 8.912], [7.914, 2.068, 6.638], [8.447, 5.785, 8.771], [2.76, 0.124, 5.897], [0.438, 2.083, 6.127], [9.096, 6.676, 10.02], [2.792, 8.955, 5.484], [1.36, 4.548, 11.765], [9.188, 8.334, 10.064], [1.454, 6.065, 11.192], [8.121, 6.289, 11.239], [1.015, 9.458, 10.884], [0.823, 3.657, 5.743], [6.584, 6.109, 11.713], [6.022, 0.827, 10.098], [9.449, 9.575, 12.531], [7.787, 2.317, 11.192], [1.235, 2.978, 11.701], [3.788, 9.513, 8.285], [1.086, 4.467, 8.193], [6.609, 2.054, 5.633], [2.963, 7.455, 6.315], [5.499, 6.394, 10.503], [4.731, 3.863, 6.007], [5.409, 2.148, 12.233], [4.261, 5.51, 9.874], [4.02, 1.155, 5.479], [2.63, 1.141, 13.376], [3.017, 8.838, 12.512], [6.4, 6.98, 13.041], [8.201, 5.135, 7.314], [9.337, 1.757, 5.885], [6.716, 5.608, 6.745], [10.229, 2.381, 11.999], [8.079, 3.522, 7.342], [2.84, 0.066, 7.517], [6.01, 0.874, 8.507], [4.301, 4.071, 10.666], [5.057, 2.26, 6.165], [9.622, 5.495, 6.544], [9.27, 2.011, 10.708], [6.574, 1.295, 11.534], [3.342, 8.028, 7.792], [1.396, 0.926, 5.437], [5.08, 5.308, 6.732], [2.613, 9.701, 11.249], [10.216, 5.827, 15.718], [7.493, 1.018, 7.828], [2.887, 0.735, 11.835], [1.846, 2.561, 13.146], [1.676, 6.366, 6.332], [2.816, 6.191, 10.283], [8.248, 10.118, 13.541], [9.78, 3.025, 9.559], [4.261, 6.503, 5.934], [3.446, 9.572, 9.871], [0.743, 6.982, 15.236], [0.707, 5.04, 6.681], [9.898, 9.529, 10.948], [0.707, 1.94, 7.709], [8.936, 3.045, 16.064], [5.08, 1.998, 7.778], [7.054, 0.108, 12.505], [9.106, 4.637, 22.024], [2.113, 7.433, 19.668], [3.871, 10.244, 17.83], [3.854, 2.051, 23.129], [7.354, 2.052, 23.131], [3.727, 1.482, 14.562], [5.603, 6.0, 23.504], [4.098, 6.437, 16.108], [2.148, 10.14, 19.917], [5.618, 4.888, 19.939], [8.663, 6.209, 15.532], [7.017, 7.106, 14.892], [0.35, 8.774, 21.748], [9.107, 3.195, 23.553], [3.854, 8.773, 21.745], [5.462, 2.19, 19.433], [2.346, 9.139, 16.087], [3.858, 6.052, 21.546], [7.686, 2.496, 18.301], [5.531, 5.32, 15.38], [7.348, 8.772, 21.746], [9.099, 9.886, 22.031], [7.352, 6.053, 21.546], [9.1, 0.752, 23.503], [2.294, 2.23, 19.507], [0.588, 1.139, 19.432], [5.602, 9.89, 22.034], [7.359, 3.523, 21.737], [2.103, 3.193, 23.547], [2.057, 8.86, 18.157], [5.595, 10.11, 19.863], [3.838, 1.002, 19.408], [7.275, 5.133, 17.91], [0.355, 6.054, 21.544], [5.607, 4.64, 22.022], [5.603, 0.755, 23.51], [0.351, 7.296, 23.134], [3.722, 7.588, 17.806], [3.853, 7.298, 23.134], [1.071, 0.224, 17.73], [9.098, 8.441, 23.558], [4.15, 4.982, 17.794], [4.291, 3.443, 15.271], [2.766, 4.729, 15.666], [7.15, 0.919, 19.388], [0.353, 2.05, 23.128], [2.102, 5.998, 23.5], [3.857, 3.522, 21.736], [2.102, 0.751, 23.501], [0.35, 0.803, 21.544], [9.112, 7.466, 20.019], [5.608, 8.844, 18.002], [7.349, 7.297, 23.135], [3.464, 2.368, 17.16], [2.426, 0.715, 16.206], [2.102, 9.885, 22.029], [7.403, 6.408, 19.491], [5.818, 3.791, 18.176], [5.555, 7.41, 19.482], [9.106, 10.451, 19.625], [0.192, 8.122, 18.044], [2.08, 4.898, 19.634], [3.86, 0.803, 21.547], [2.102, 8.44, 23.557], [3.762, 6.222, 19.45], [8.654, 0.91, 14.494], [7.35, 0.803, 21.547], [0.355, 3.523, 21.734], [5.6, 8.444, 23.563], [2.106, 4.637, 22.022], [9.103, 6.0, 23.502], [5.605, 3.197, 23.549], [0.185, 4.643, 14.601], [1.922, 3.603, 17.866], [0.339, 6.37, 19.476], [1.931, 8.466, 14.147], [10.262, 2.567, 14.704], [5.635, 7.898, 16.149], [1.639, 0.16, 14.202], [1.159, 2.259, 15.982], [7.547, 8.088, 18.111], [6.863, 0.083, 17.579], [7.572, 1.642, 16.246], [1.804, 5.664, 14.172], [1.351, 6.789, 12.637], [9.076, 3.989, 17.957], [3.231, 6.937, 14.439], [9.092, 4.93, 19.837], [0.072, 2.795, 18.541], [5.95, 2.803, 16.263], [0.07, 5.306, 17.27], [9.139, 8.768, 18.72]]}, "structure_after_r2SCAN": {"cell_angstrom": [10.5, 10.5, 29.0], "elements": "O O Si O O O O O O Si Si O Si Si Si O O O Si O O O Si O O O Si Si O O Si O O O Si O Si O O Si O O O O O Si O Si O Si Si O O Si Si Si O O O O O Si O O O O Si Si O O O O Hf O O Hf Hf O O Hf O O O Hf O O O O O O O O O Hf O O O Hf Hf O O Hf O Hf O O Hf O Hf O Hf O O O Hf O Hf Hf O O O O O Hf Hf O Hf Hf Hf Hf O O O O O O Hf O O O O Hf O O O Sc Sc Sc Sc O O O O O Sc Ga O Sc O O O O O Ga", "tags": "01111011100000101111101111100001011011100010001001100011011011101101010121122121111122211211222211222111122221212111122222112112111111221122222211111111111111111111", "positions_angstrom": [[4.499, 5.243, 8.262], [1.756, 2.552, 10.129], [5.095, 3.694, 12.024], [7.873, 8.798, 14.413], [6.475, 4.532, 12.054], [5.368, 9.921, 8.091], [4.135, 3.997, 13.257], [9.503, 0.44, 10.215], [0.17, 6.255, 10.163], [0.792, 3.009, 8.912], [7.914, 2.068, 6.638], [8.447, 5.785, 8.771], [2.76, 0.124, 5.897], [0.438, 2.083, 6.127], [9.122, 6.681, 9.975], [2.792, 8.955, 5.484], [1.351, 4.518, 11.69], [9.228, 8.328, 9.938], [1.458, 6.036, 11.114], [8.163, 6.336, 11.217], [1.055, 9.407, 10.792], [0.823, 3.657, 5.743], [6.623, 6.098, 11.652], [6.039, 0.831, 10.092], [9.479, 9.494, 12.409], [7.854, 2.235, 11.232], [1.296, 2.946, 11.649], [3.788, 9.513, 8.285], [1.086, 4.467, 8.193], [6.609, 2.054, 5.633], [2.963, 7.455, 6.315], [5.528, 6.376, 10.46], [4.731, 3.863, 6.007], [5.477, 2.128, 12.231], [4.289, 5.488, 9.86], [4.02, 1.155, 5.479], [2.677, 1.089, 13.265], [3.067, 8.8, 12.442], [6.392, 6.965, 12.969], [8.201, 5.135, 7.314], [9.337, 1.757, 5.885], [6.716, 5.608, 6.745], [10.315, 2.296, 11.98], [8.079, 3.522, 7.342], [2.84, 0.066, 7.517], [6.01, 0.874, 8.507], [4.359, 4.03, 10.608], [5.057, 2.26, 6.165], [9.622, 5.495, 6.544], [9.324, 1.964, 10.704], [6.612, 1.237, 11.532], [3.342, 8.028, 7.792], [1.396, 0.926, 5.437], [5.08, 5.308, 6.732], [2.634, 9.654, 11.194], [10.245, 5.713, 15.567], [7.493, 1.018, 7.828], [2.905, 0.699, 11.723], [1.951, 2.543, 13.068], [1.676, 6.366, 6.332], [2.841, 6.151, 10.249], [8.294, 9.998, 13.44], [9.798, 3.029, 9.584], [4.261, 6.503, 5.934], [3.503, 9.524, 9.859], [0.771, 6.877, 15.124], [0.707, 5.04, 6.681], [9.942, 9.497, 10.839], [0.707, 1.94, 7.709], [8.955, 2.93, 15.87], [5.08, 1.998, 7.778], [7.056, 0.002, 12.46], [9.133, 4.458, 21.782], [2.128, 7.26, 19.446], [3.894, 10.124, 17.605], [3.882, 1.872, 22.888], [7.382, 1.873, 22.89], [3.787, 1.389, 14.431], [5.63, 5.821, 23.263], [4.12, 6.353, 15.905], [2.179, 9.974, 19.68], [5.645, 4.732, 19.712], [8.693, 6.074, 15.388], [7.047, 7.004, 14.8], [0.378, 8.595, 21.506], [9.134, 3.016, 23.312], [3.881, 8.594, 21.503], [5.495, 2.032, 19.218], [2.392, 9.016, 15.891], [3.885, 5.873, 21.304], [7.709, 2.352, 18.094], [5.586, 5.254, 15.226], [7.376, 8.593, 21.505], [9.126, 9.707, 21.789], [7.379, 5.874, 21.304], [9.127, 0.573, 23.262], [2.294, 2.065, 19.304], [0.599, 0.972, 19.209], [5.629, 9.711, 21.792], [7.386, 3.344, 21.496], [2.13, 3.014, 23.306], [2.07, 8.702, 17.95], [5.618, 9.954, 19.63], [3.858, 0.873, 19.188], [7.312, 4.986, 17.694], [0.382, 5.875, 21.303], [5.634, 4.461, 21.781], [5.63, 0.576, 23.268], [0.378, 7.118, 22.892], [3.743, 7.459, 17.617], [3.88, 7.119, 22.892], [1.086, 0.074, 17.509], [9.125, 8.262, 23.317], [4.223, 4.845, 17.552], [4.308, 3.362, 15.144], [2.766, 4.648, 15.515], [7.171, 0.766, 19.157], [0.38, 1.871, 22.886], [2.129, 5.819, 23.259], [3.884, 3.343, 21.494], [2.13, 0.572, 23.259], [0.377, 0.624, 21.303], [9.126, 7.318, 19.772], [5.62, 8.714, 17.798], [7.376, 7.118, 22.893], [3.509, 2.24, 17.003], [2.466, 0.599, 16.046], [2.129, 9.706, 21.787], [7.425, 6.258, 19.263], [5.862, 3.641, 17.977], [5.586, 7.252, 19.257], [9.13, 10.281, 19.37], [0.218, 7.974, 17.822], [2.118, 4.732, 19.402], [3.887, 0.624, 21.305], [2.129, 8.262, 23.315], [3.791, 6.056, 19.215], [8.732, 0.796, 14.352], [7.377, 0.624, 21.306], [0.382, 3.344, 21.492], [5.627, 8.265, 23.321], [2.133, 4.458, 21.781], [9.13, 5.821, 23.261], [5.632, 3.018, 23.307], [0.212, 4.542, 14.448], [1.918, 3.444, 17.669], [0.356, 6.214, 19.247], [1.925, 8.375, 14.009], [10.315, 2.464, 14.552], [5.608, 7.848, 15.928], [1.648, 0.121, 14.06], [1.214, 2.178, 15.854], [7.558, 7.926, 17.842], [6.886, -0.053, 17.35], [7.593, 1.522, 16.039], [1.816, 5.571, 14.034], [1.317, 6.764, 12.542], [9.097, 3.837, 17.753], [3.244, 6.825, 14.241], [9.113, 4.771, 19.622], [0.073, 2.632, 18.353], [5.987, 2.693, 16.056], [0.1, 5.163, 17.109], [9.146, 8.608, 18.451]]}, "run_times": ["melt and quench of 2 cells with the learned potential PET-MAD, 64 runs (164 atoms): 4,152 to 5,146 s each on 4 vCPUs (AMD EPYC).", "r²SCAN relaxation, 127 runs (164 atoms): 97 to 1,127 s each on 16 vCPUs (AMD EPYC, Intel Xeon).", "HSE06 single point, 4 runs (164 atoms): 407 to 981 s each on 16 vCPUs (AMD EPYC, Intel Xeon)."]}